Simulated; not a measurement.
{"formula": "Ca5Ta4O15", "space_group": "P-3c1", "property": "relaxed structure and formation energy", "method": {"name": "r²SCAN", "program": "dft", "known_error": "On oxides and halides in our tests, it missed measured formation enthalpies by 0.07 eV per atom and volumes by 1% on average. Its competing phases and elements may have used any of our builds. Put on one zero, their energies agreed within 0.13 meV per atom in nine of ten, but about one magnetic run in fifty ended in another state."}, "notes": ["A learned potential took the relaxation's first steps, and DFT finished it. No distortion of lower symmetry was looked for, except any that an order of spins or orbitals brings, so the crystal may be unstable against one.", "The values with spin–orbit coupling rest on a further run, with no atom moved. All the others leave it out.", "The hull is built from a list of measured and predicted phases of these elements, in the same method. Most of those were relaxed by a learned potential and then loosely by DFT, which in a few left the potential's cell as it was.", "In our tests the cohesive energies of 22 transition metals missed by 0.4 eV per atom on average, and a compound carries its elements' errors in proportion.", "A label such as Ca1 counts that element's sites, in the structure's order.", "The formation energy is relative to fcc Ca, bcc Ta and O₂ molecules.", "The relaxed crystal is itself among the listed phases, one from the Materials Project.", "In a wide-gap oxide of Ti, V, Nb, Ta, Mo or W, the gap in r²SCAN is typically 0 to 15% below the measured edge of absorption, by our tests.", "With spin–orbit coupling a gap in r²SCAN is usually too narrow, so it needn't be nearer the real one than the gap without."], "caution": "Some of these results are doubtful; see the notes after them.", "structure": {"cell": {"a": 5.484, "c": 23.238}, "sites": [["Ca", "2b", 0, 0, 0], ["Ca", "4d", "1/3", "2/3", 0.1169], ["Ca", "4d", "1/3", "2/3", 0.2685], ["Ta", "4c", 0, 0, 0.1569], ["Ta", "4d", "1/3", "2/3", 0.4475], ["O", "6e", 0.5, 0, 0], ["O", "12g", 0.0734, 0.338, 0.1928], ["O", "12g", 0.0976, 0.3223, 0.9044]], "relaxed_in": "r²SCAN", "before_relaxation": {"source": "a calculated one from the Materials Project", "space_group": "P-3c1", "cell": {"a": 5.537, "c": 23.455}, "sites": [["Ca", "2b", 0, 0, 0], ["Ca", "4d", "1/3", "2/3", 0.1187], ["Ca", "4d", "1/3", "2/3", 0.269], ["Ta", "4c", 0, 0, 0.1565], ["Ta", "4d", "1/3", "2/3", 0.4478], ["O", "6e", 0.5, 0, 0], ["O", "12g", 0.078, 0.338, 0.1934], ["O", "12g", 0.0999, 0.3234, 0.904]]}}, "values": {"formation_energy_eV_per_atom": -3.273, "energy_above_hull_meV_per_atom": 59, "cohesive_energy_eV_per_atom": 6.81, "band_gap_eV": 3.89, "gap_is_direct": true, "least_direct_gap_eV": 3.89, "density_g_per_cm3": 6.39, "volume_Å3_per_atom": 12.61, "magnetic_order": "none", "formation_energy_with_spin_orbit_eV_per_atom": -3.271, "band_gap_with_spin_orbit_eV": 3.76, "least_direct_gap_with_spin_orbit_eV": 3.76, "dimensions_of_bonding": 3, "is_polar": false, "nearest_neighbours_Å": {"Ta–O": 1.88, "Ca–O": 2.39}, "neighbours": {"Ca1": "12 O (6 at 2.72 and 6 at 2.74 Å) [CaO₁₂ cuboctahedron]", "Ca2": "12 O (6 at 2.41 to 2.44 and 6 at 3.13 to 3.14 Å) [distorted CaO₁₂ cuboctahedron]", "Ca3": "6 O (3 at 2.39 and 3 at 2.41 Å)", "Ta1": "6 O (3 at 1.88 and 3 at 2.12 Å) [TaO₆ octahedron, uneven bonds, angles 80 to 102°]", "Ta2": "6 O (3 at 1.95 and 3 at 2.00 Å) [TaO₆ octahedron, angles 82 to 96°]", "O1": "2 Ta at 2.00 Å (180° apart) and 4 Ca (2 at 2.74 and 2 at 3.14 Å)", "O2": "1 Ta at 1.88 Å and 3 Ca (1 at 2.39 and 2 at 2.41 Å)", "O3": "2 Ta at 1.95 and 2.12 Å (157° apart) and 2 Ca at 2.44 and 2.72 Å"}, "shortest_distances_of_other_pairs_Å": {"Ca–Ca": 3.28, "Ca–Ta": 3.3, "Ta–Ta": 3.99}, "lowest_mixture_of_other_formulas": [{"formula": "Ca2Ta2O7", "space_group": "P2_1", "share_of_atoms": 0.688, "formation_energy_eV_per_atom": -3.328, "structure_is_by_analogy": true}, {"formula": "Ca4Ta2O9", "space_group": "P2_1/c", "share_of_atoms": 0.312, "formation_energy_eV_per_atom": -3.342, "structure_is_from": "the Materials Project"}], "energy_above_that_mixture_meV_per_atom": 59}, "notes_on_the_results": {"notes": ["Through its 12 O, Ca1 shares faces with 6 Ca and 8 Ta, and corners with 6 Ca. Through its 12 O, Ca2 shares faces with 4 Ca and 7 Ta, and corners with 12 Ca. Through its 6 O, Ca3 shares a face with 1 Ca, edges with 3 Ca, and corners with 3 Ca (Ca–O–Ca 119°) and 6 Ta. Through its 6 O, Ta1 shares faces with 4 Ca, and corners with 6 Ca and 3 Ta (Ta–O–Ta 157°). Through its 6 O, Ta2 shares faces with 7 Ca, and corners with 6 Ta (Ta–O–Ta 157 to 180°).", "Another structure of this formula, one built by analogy with a form of Sr₅Ta₄O₁₅, in space group P-3c1 too but with its atoms arranged differently, lies 57 meV per atom below the crystal. That structure has a formation energy of −3.330 eV per atom and 12.4 Å³ per atom, and is listed with 48 atoms in its primitive cell. On its own mesh of k-points, that structure's gap is 4.2 eV in r²SCAN.", "No moments survive from a start with parallel spins.", "The band gap is direct, at Γ.", "Its band edges weren't searched for again with spin–orbit coupling, so its gap with that may be too wide."]}, "run_times": {"relaxation_and_ground_state": ["The learned potential PET-MAD, first guess at the structure, which DFT may not use (48 atoms): 20 s on 4 vCPUs (AMD EPYC).", "r²SCAN single point, 3 runs (48 atoms): from 12 s (16 k-points) to 54 s (98 k-points) on 4 vCPUs, summing to 90 s.", "r²SCAN relaxation (48 atoms, 25 k-points, 6 steps): 98 s on 4 vCPUs (AMD EPYC 7R43).", "r²SCAN single point with band energies (48 atoms, 25 k-points, bands at 33 k-points): 42 s on 4 vCPUs (AMD EPYC 9R45).", "r²SCAN single point with band energies (48 atoms, 25 k-points, bands at 3 k-points): 6 s on 16 vCPUs (AMD EPYC).", "r²SCAN+SOC single point with band energies (48 atoms, 16 k-points, bands at 8 k-points): 4 s on one H100 GPU.", "Together these used 18 vCPU-minutes and 4 s of an H100."]}}